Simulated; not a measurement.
{"formula": "La4RhGe3", "space_group": "Pmm2", "property": "orbital make-up of the electronic states", "method": {"name": "r²SCAN, with Löwdin's projections of the states", "program": "our DFT code", "known_error": "In our tests on 61 crystals, our DFT code and VASP agreed within 0.05 eV on a centre and 1 point on a share nine times in ten, but another choice of orbitals often changes a share by 10 to 60% of itself, and typically moves a centre by 0.1 eV, or by 0.3 for an early metal's d and 0.7 for a metal's p."}, "notes": ["Our DFT code projects the states on free atoms' orbitals, made orthogonal by Löwdin's method, and our own script averages over energy, so counts and shares are approximate.", "A shell's centre is the mean energy of the middle 80% of its filled states, over all its element's atoms, and its marks are the means around their 10% and 90% points. Its count includes its share of the bonds, so a formally empty shell has one too.", "Energies are from the Fermi level, and states are counted down to −12 eV, or −17 for La 5d, Ge 4s and Ge 4p. A shell may have gaps between its marks, so its centre is a mean and needn't be a level. Weight in a distant band can pull a mark far out, and the centre too.", "Densities of states are of both spins, and are converged to about 5%, except beside narrow peaks and in dips. Those at the Fermi level are averaged over about 0.1 eV, so beside a steep edge they take in its tail.", "The rest of the states lies in shells that aren't named, such as most elements' outer s, or in no orbital, as between the atoms. Most metals' empty p shells aren't projected on, so their neighbours' counts and shares take in part of that weight.", "The d shell of La is wide enough to take in part of the neighbours' states, so its weight in the filled states and at the Fermi level can be too high.", "The f shell of La is empty in the free atom, so its count is mixed in from other states, and its weight in the filled states and at the Fermi level depends much on the projection."], "caution": "The crystal's structure or ground state is in some doubt; see the notes after the results.", "values": {"filled_shells": {"La 5d": {"electrons_per_atom": 2.1, "centre_eV": -1.94, "lower_mark_eV": -5.9, "upper_mark_eV": -0.3}, "La 4f": {"electrons_per_atom": 0.2, "centre_eV": -1.61, "lower_mark_eV": -4.1, "upper_mark_eV": -0.2}, "Rh 4d": {"electrons_per_atom": 8.3, "centre_eV": -2.59, "lower_mark_eV": -3.4, "upper_mark_eV": -1.5}, "Ge 4s": {"electrons_per_atom": 1.4, "centre_eV": -8.36, "lower_mark_eV": -10.0, "upper_mark_eV": -5.7}, "Ge 4p": {"electrons_per_atom": 2.8, "centre_eV": -2.35, "lower_mark_eV": -4.5, "upper_mark_eV": -0.8}}, "states_at_the_fermi_level_per_eV_per_atom": 0.68, "mean_states_per_eV_per_atom_in_ranges_from_the_fermi_level": {"−1.5 to 0 eV": 0.61, "−0.3 to 0 eV": 0.56, "0 to 0.3 eV": 0.86, "0 to 1.5 eV": 0.87}, "shares_at_the_fermi_level_percent": {"La 5d": 56, "Ge 4p": 20, "La 4f": 7, "Rh 4d": 5, "Ge 4s": 2, "the rest": 10}, "states_at_the_fermi_level_per_eV_per_atom_of_its_element": {"La 5d": 0.76, "La 4f": 0.092, "Rh 4d": 0.27, "Ge 4s": 0.033, "Ge 4p": 0.36}}, "structure": {"cell": {"a": 4.257, "b": 4.509, "c": 10.914}, "sites": [["La", "1a", 0, 0, 0], ["La", "1b", 0, 0.5, 0.467], ["La", "1c", 0.5, 0, 0.6984], ["La", "1d", 0.5, 0.5, 0.2016], ["Rh", "1a", 0, 0, 0.2546], ["Ge", "1b", 0, 0.5, 0.7636], ["Ge", "1c", 0.5, 0, 0.4002], ["Ge", "1d", 0.5, 0.5, 0.9173]], "relaxed_in": "r²SCAN", "starting_structure": "a calculated one from the Alexandria database"}, "ground_state": {"method": "r²SCAN", "program": "our DFT code", "energy_above_hull_meV_per_atom": 101, "magnetic_order": "ferromagnetic", "kind_of_order_is_decided_in_this_method": false}, "notes_on_the_results": {"notes": ["Within 1.5 eV of the Fermi level the density of states, per eV and atom and averaged over about 0.1 eV, is highest (1.21) at +0.90 eV. Within 1.5 eV of the Fermi level it is lowest (0.44) at −1.35 eV.", "The remaining notes are on the crystal's structure and ground state.", "The magnetic order is undecided, since a rougher run with opposed spins, which are slight within the atomic spheres, ended near or below parallel spins and wasn't followed up. DFT often gives a metal weak moments that the real one lacks, so this one's may not be real."]}, "run_times": {"this_property": ["Our DFT code, r²SCAN single point with density of states (8 atoms, 256 k-points, 1,440-point k-mesh for the density of states, spin-polarised): 2.2 min on 16 vCPUs (AMD EPYC)."]}}